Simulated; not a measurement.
{"formula": "Cu7P12S9Br7", "space_group": "P6_3mc", "property": "spin–orbit splittings at the band edges", "method": {"name": "r²SCAN with spin–orbit coupling", "program": "dft", "known_error": "In our tests on 11 semiconductors with no atom heavier than tellurium, r²SCAN's split-off energies were typically 5% under the measured ones (in Carrier and Wei, arXiv:cond-mat/0403409), while its gaps are usually too narrow, and its spin splittings have had only one test against measurement (Sakano et al., arXiv:1205.3005)."}, "notes": ["The bands, and so the gap, were made self-consistent with spin–orbit coupling, with no atom moved.", "The remaining notes are on the crystal's structure and ground state.", "r²SCAN puts Cu's and Ag's filled d levels too high, so such a compound's gap is typically 0.6 to 1.1 eV too narrow, and can close."], "structure": {"cell": {"a": 16.816, "c": 6.516}, "sites": [["Cu", "2b", "1/3", "2/3", 0], ["Cu", "6c", 0.0812, 0.9188, 0.0294], ["Cu", "6c", 0.4527, 0.5473, 0.5194], ["P", "6c", 0.1507, 0.8493, 0.1373], ["P", "6c", 0.2607, 0.7393, 0.12], ["P", "12d", 0.1681, 0.4749, 0.3957], ["S", "6c", 0.2048, 0.7952, 0.9209], ["S", "12d", 0.072, 0.3394, 0.3216], ["Br", "2b", "1/3", "2/3", 0.6333], ["Br", "6c", 0.0779, 0.9221, 0.6524], ["Br", "6c", 0.468, 0.532, 0.887]], "relaxed_in": "r²SCAN", "starting_structure": "a calculated one from the Open Quantum Materials Database"}, "values": {"r²SCAN_gap_without_the_coupling_eV": 1.61, "r²SCAN_gap_with_the_coupling_eV": 1.57, "valence_top_at": "Γ", "conduction_bottom_at": "H", "valence_spin_splitting_meV": 0, "valence_spin_splitting_coefficient_α_eV_Å": "under 0.05", "conduction_spin_splitting_meV": 0}, "ground_state": {"method": "r²SCAN", "program": "dft", "energy_above_hull_meV_per_atom": 0, "magnetic_order": "none"}, "notes_on_the_results": {"notes": ["Without the coupling, neither edge is a threefold level that lies clear of the other bands, so no split-off energy is given.", "Spins at the valence edge: the band's two branches lie within 1 meV of each other. Near Γ they have no splitting that is linear in k, or one with a coefficient under 0.05 eV Å.", "Spins at the conduction edge: the band's two branches lie within 1 meV of each other. The edge is a valley away from the k-points at which time reversal makes them meet, so it has no linear coefficient."]}, "run_times": {"this_property": ["r²SCAN+SOC single point with band energies (70 atoms, 16 k-points, with a search for the band edges over many further k-points): 15 min on 16 vCPUs (Intel Xeon)."]}}